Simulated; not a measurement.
{"formula": "LaAuIn", "space_group": "P-62m", "property": "orbital make-up of the electronic states", "method": {"name": "r²SCAN, with Löwdin's projections of the states", "program": "our DFT code", "known_error": "In our tests on 61 crystals, our DFT code and VASP agreed within 0.05 eV on a centre and 1 point on a share nine times in ten, but another choice of orbitals often changes a share by 10 to 60% of itself, and typically moves a centre by 0.1 eV, or by 0.3 for an early metal's d and 0.7 for a metal's p."}, "notes": ["Our DFT code projects the states on free atoms' orbitals, made orthogonal by Löwdin's method, and our own script averages over energy, so counts and shares are approximate.", "A shell's centre is the mean energy of the middle 80% of its filled states, over all its element's atoms, and its marks are the means around their 10% and 90% points. Its count includes its share of the bonds, so a formally empty shell has one too.", "Energies are from the Fermi level, and states are counted down to −12 eV, or −17 for La 5d, In 5s and In 5p. A shell may have gaps between its marks, so its centre is a mean and needn't be a level. Weight in a distant band can pull a mark far out, and the centre too.", "Densities of states are of both spins, and are converged to about 5%, except beside narrow peaks and in dips. Those at the Fermi level are averaged over about 0.1 eV, so beside a steep edge they take in its tail.", "The rest of the states lies in shells that aren't named, such as most elements' outer s, or in no orbital, as between the atoms. Most metals' empty p shells aren't projected on, so their neighbours' counts and shares take in part of that weight.", "The d shell of La is wide enough to take in part of the neighbours' states, so its weight in the filled states and at the Fermi level can be too high.", "The f shell of La is empty in the free atom, so its count is mixed in from other states, and its weight in the filled states and at the Fermi level depends much on the projection.", "These states are calculated without spin–orbit coupling, which would split Au 5d and In 5p."], "caution": "The crystal's structure or ground state is in some doubt; see the notes after the results.", "structure": {"cell": {"a": 7.854, "c": 4.287}, "sites": [["La", "3f", 0.4137, 0, 0], ["Au", "1a", 0, 0, 0], ["Au", "2d", "1/3", "2/3", 0.5], ["In", "3g", 0.7542, 0, 0.5]], "relaxed_in": "r²SCAN", "starting_structure": "a measured one from the Crystallography Open Database"}, "values": {"filled_shells": {"La 5d": {"electrons_per_atom": 2.2, "centre_eV": -2.43, "lower_mark_eV": -5.9, "upper_mark_eV": -0.3}, "La 4f": {"electrons_per_atom": 0.2, "centre_eV": -1.88, "lower_mark_eV": -5.1, "upper_mark_eV": -0.2}, "Au 5d": {"electrons_per_atom": 9.5, "centre_eV": -5.08, "lower_mark_eV": -5.6, "upper_mark_eV": -4.5}, "In 5s": {"electrons_per_atom": 1.2, "centre_eV": -5.6, "lower_mark_eV": -7.9, "upper_mark_eV": -2.3}, "In 5p": {"electrons_per_atom": 2.2, "centre_eV": -2.37, "lower_mark_eV": -5.9, "upper_mark_eV": -0.4}}, "states_at_the_fermi_level_per_eV_per_atom": 0.44, "mean_states_per_eV_per_atom_in_ranges_from_the_fermi_level": {"−1.5 to 0 eV": 0.6, "−0.3 to 0 eV": 0.52, "0 to 0.3 eV": 0.39, "0 to 1.5 eV": 0.65}, "shares_at_the_fermi_level_percent": {"La 5d": 47, "In 5p": 27, "La 4f": 5, "Au 5d": 4, "In 5s": 2, "the rest": 16}, "states_at_the_fermi_level_per_eV_per_atom_of_its_element": {"La 5d": 0.62, "La 4f": 0.063, "Au 5d": 0.051, "In 5s": 0.023, "In 5p": 0.35}}, "ground_state": {"method": "r²SCAN", "program": "our DFT code", "energy_above_hull_meV_per_atom": 0, "magnetic_order": "none"}, "notes_on_the_results": {"notes": ["Within 1.5 eV of the Fermi level the density of states, per eV and atom and averaged over about 0.1 eV, is highest (0.90) at +1.15 eV. Within 1.5 eV of the Fermi level it is lowest (0.39) at +0.20 eV.", "The remaining notes are on the crystal's structure and ground state.", "Learned potentials relaxed some other structures of this formula and put them higher, and DFT didn't calculate them, so one may still be lower."]}, "run_times": {"this_property": ["Our DFT code, r²SCAN single point with density of states (9 atoms, 200 k-points, 1,500-point k-mesh for the density of states): 15 s on 16 vCPUs (AMD EPYC)."]}}